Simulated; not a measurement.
{"formula": "B6P", "space_group": "R-3m", "property": "an insulator's optical gap, which is its quasiparticle gap less the exciton's binding", "method": {"name": "G₀W₀ with the Wannier–Mott model, starting from the crystal as relaxed in r²SCAN", "program": "dft", "as_run": ["Optical gap by G₀W₀, with the Wannier–Mott model in place of the Bethe–Salpeter equation, in the DFT code, from r²SCAN's states on its structure from r²SCAN. Spin–orbit coupling, phonons and the ions' screening are left out."], "by_quantity": ["optical gap: G₀W₀ and the Wannier–Mott model, for the lowest exciton, which may be dark or indirect; estimated for the indirect exciton, with the direct one at 3.57 eV, and with the binding by the Wannier–Mott model"], "in_general": "The lowest singlet exciton's binding energy is taken off G₀W₀'s gap from r²SCAN, which copper can make 1 eV too low. Spin–orbit coupling, phonons and the ions' screening are left out. The result missed 45 measured optical gaps above 3 eV by 0.4 eV on average, against HSE06's 0.8. It was 0.3 eV too high in d⁰ and f⁰ oxides under 5 eV, probably partly because our basis is incomplete, and averaged 0.3 too low above 5 eV. The DFT code calculates the quasiparticle levels and solves the equation. Our own scripts extrapolate both in k-points and basis, subtract the binding from the gap, and use the Wannier–Mott formula for an exciton that is too wide.", "caveats": ["No parameter was fitted to measurement, but r²SCAN is G₀W₀'s usual start here because it came nearest to measured gaps in tests, which may have included this crystal."]}, "notes": ["Optical gap by G₀W₀, with the Wannier–Mott model in place of the Bethe–Salpeter equation, in the DFT code, from r²SCAN's states on its structure from r²SCAN. Spin–orbit coupling, phonons and the ions' screening are left out."], "values": {"optical_gap_by_G₀W₀_and_the_Wannier–Mott_model_in_eV": "3.3 (estimated for the indirect exciton, with the direct one at 3.57 eV, and with the binding by the Wannier–Mott model)", "energy_of_the_lowest_direct_exciton_by_G₀W₀_and_the_Wannier–Mott_model_in_eV": 3.57, "excess_of_the_least_direct_gap_over_the_band_gap_by_G₀W₀_before_the_exciton_in_eV": 0.27, "binding_energy_of_the_exciton_that_the_optical_gap_counts_in_eV": "0.06 (by the Wannier–Mott model)", "band_gap_by_G₀W₀_before_the_exciton_in_eV": 3.36, "is_found_to_have_a_dark_or_weak_lowest_exciton_with_no_bright_line_within_0.4_eV_(counted_as_no_if_its_brightness_isn't_calculated)": false}, "structure": {"cell": {"a": 5.98, "c": 11.829}, "sites": [["B", "18h", 0.1046, 0.8954, 0.3826], ["B", "18h", 0.1555, 0.8445, 0.5284], ["P", "6c", 0, 0, 0.0949]], "relaxed_in": "r²SCAN", "starting_structure": "a calculated one from the Materials Project"}, "notes_on_the_results": {"notes": ["Band gap by G₀W₀: 3.36 eV, indirect, from the zone-boundary point k = (0, 0, 1.5) to the zone-boundary point k = (0.5, 0, 0.5). The least direct gap is 3.63 eV, at the zone-boundary point k = (0.5, 0, 0.5). Here k is in the reciprocal axes of the conventional cell.", "The bands' curvature at r²SCAN's least direct gap suggests an exciton with a radius of 16 Å, too wide for the equation's k-meshes, so the equation wasn't tried. The Wannier–Mott model stands in, with r²SCAN's masses and an electronic permittivity of 7.29 by perturbation theory. It gives a binding energy of 0.06 eV. The exciton's brightness isn't calculated.", "Optical gap: 3.30 eV, with a numerical error of about 0.07 eV. That is an estimate of the indirect exciton's energy. Only the direct exciton is calculated, which lies at 3.57 eV, and the indirect one is taken to be bound as strongly. Light makes an indirect exciton only with a phonon, so absorption begins weakly."], "on_the_method": {"caveats": ["The bands' curvature at r²SCAN's least direct gap suggests an exciton with a radius of 16 Å, too wide for the equation's k-meshes, so the equation wasn't tried. The Wannier–Mott model stands in, with r²SCAN's masses and an electronic permittivity of 7.29 by perturbation theory. It gives a binding energy of 0.06 eV.", "Optical gap: 3.30 eV, with a numerical error of about 0.07 eV. That is an estimate of the indirect exciton's energy."], "uncertainty_of_the_calculation": {"optical gap": "0.07 eV"}}}, "run_times": {"this_calculation": ["G₀W₀@r²SCAN quasiparticle energies with their ground state, 5 runs (14 atoms): from 4 s (4 k-points, 300 bands, 100 eV screening cutoff) to 12 s (4×4×4 k-mesh, 300 bands, 100 eV screening cutoff) on 4 vCPUs (AMD EPYC), summing to 40 s.", "G₀W₀@r²SCAN quasiparticle energies with their ground state (14 atoms, 4 k-points, 2,241 bands, 400 eV screening cutoff): 13 s on 16 vCPUs (AMD EPYC).", "r²SCAN single point with band energies, 3 runs (14 atoms): from 3 s (80 k-points, bands at 8 k-points) to 7 s (7×7×7 k-mesh, bands at 53 k-points) on 4 vCPUs (AMD EPYC), summing to 15 s.", "r²SCAN DFPT permittivity and Born charges with their ground state (14 atoms, 243 k-points, 400-point k-mesh for the field's response in a reduced basis, 1,152-point k-mesh for the sum of the electric susceptibility): 32 s on 16 vCPUs (AMD EPYC).", "Together these used 16 vCPU-minutes."]}}